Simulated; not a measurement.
{"formula": "Ag2Au4Ga3", "space_group": "Cmce", "property": "optical response and colour of a metal", "method": {"name": "r²SCAN", "program": "dft", "known_error": "In our tests on 21 metals, its reflectance near 633 nm missed the measured one by 4 percentage points in the median, but by 19 to 28 in copper, TiN and AuAl₂, and in an earlier test by 38 in VN."}, "notes": ["The spectrum is that of independent particles, without local fields or spin–orbit coupling. The free electrons' damping isn't calculated, but taken as 0.1 eV. The transitions between bands are smeared by 0.1 eV, and their lifetimes, which would smooth peaks and dips, are left out.", "A reflectance is a flat surface's at normal incidence, and the colour is that of its mirror reflection in daylight. They and ε are means over polarisations. The film is free-standing and has that mean ε, and the sunlight is AM1.5G. The sphere is far smaller than the wavelength, and a value for a range is a mean over photon energy.", "r²SCAN puts the filled d bands of Ag and Au too high, so any transitions from them begin too low, in a true metal by some tenths of an eV.", "The lowest plasmon is taken as the first energy at which ε₁ rises through zero with an ε₂ under 2, or under 5 if that zero is sharp."], "values": {"unscreened_plasma_energy_of_free_electrons_eV": 5.33, "least_unscreened_plasma_energy_over_polarisations_eV": 4.98, "polarisation_of_plasmon_and_onset": "along b", "lowest_plasmon_eV": null, "interband_onset_eV": null, "reflectance_percent": {"450 nm": 65, "550 nm": 72, "633 nm": 75, "650 nm": 75}, "permittivity_at_633_nm": {"ε1": -17, "ε2": 16}, "interband_ε2": {"0.5 eV": 137, "0.75 eV": 80, "1 eV": 49, "1.25 eV": 33, "1.5 eV": 25, "2 eV": 16, "3 eV": 8.1, "5 eV": 4.3}, "plasmonic_quality_−ε1/ε2_at_633_nm": 1.1, "colour_CIELAB": {"L*": 88, "a*": 1, "b*": 6, "C*": 6}, "sunlight_absorbed_by_an_opaque_piece_percent": 24, "daylight_through_a_10_nm_film_percent": 27, "width_of_hyperbolic_range_eV": 0.0, "absorption_of_a_small_sphere_in_water_um2_per_um3": {"400 to 700 nm": 17, "700 to 1350 nm": 2.7}, "mean_interband_ε2_from_800_to_2500_nm": 58}, "structure": {"cell": {"a": 5.682, "b": 16.121, "c": 7.126}, "sites": [["Ag", "8f", 0, 0.0768, 0.3802], ["Au", "8e", 0.25, 0.4243, 0.25], ["Au", "8f", 0, 0.1685, 0.0346], ["Ga", "4a", 0, 0, 0], ["Ga", "8e", 0.25, 0.2581, 0.25]], "relaxed_in": "r²SCAN", "starting_structure": "a calculated one from the Alexandria database"}, "ground_state": {"method": "r²SCAN", "program": "dft", "energy_above_hull_meV_per_atom": 58, "magnetic_order": "none"}, "notes_on_the_results": {"notes": ["The free electrons' plasma energy is 5.33 eV (5.0 along a, 5.7 along b and 5.2 along c). The plasmon is given for light polarised along b, where the crystal conducts best. That polarisation's ε₁ first rises through zero at 7.88 eV, but with an ε₂ of 2.9 that is too damped to count as a plasmon. With such a loss a zero counts only if its width is under a fifth of its energy, and this one's width is more than that energy. That polarisation has no plasmon up to 21 eV.", "For light polarised along b, the ε₂ of the transitions between bands is already over 1 at 0.3 eV, the lowest energy that is looked at, so no onset is given.", "At 633 nm, depending on the polarisation, it reflects 74% along a, 78% along b and 72% along c, a contrast of 6 points.", "The absorption of a small sphere of it in water has no strong, clear peak between 0.5 and 5 eV, but rises to 111 μm² per μm³ by 5 eV. The sphere's plasmon needs ε₁ near −3.5 and a small ε₂.", "From 7.89 eV to 8 eV, the highest that is looked at, ε₁ is negative for one polarisation and positive for another. But to count as hyperbolic it has to be larger in size than ε₂ in both, and no such range is 0.05 eV wide. Within that stretch it comes nearest at 7.99 eV, where ε is −0.03 + 2.9i along a, 0.04 + 2.9i along b and −0.20 + 3.3i along c."]}, "run_times": {"this_property": ["r²SCAN single point with independent-particle optics (18 atoms, 200 k-points, 100-point k-mesh for the optics, 251 bands, k·p interpolation between the k-points): 72 s on 16 vCPUs (Intel Xeon)."]}}